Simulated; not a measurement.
{"formula": "Sc6Rh5Au", "space_group": "Cmmm", "property": "Mössbauer parameters", "of": {"nucleus": "197Au"}, "method": {"name": "r²SCAN", "program": "dft", "known_error": "In our tests on ten salts, and no alloy, its splittings missed the measured ones by 0.4 mm/s on average, and by as much where they were small."}, "notes": ["The parameters are for atoms at rest. They are calculated with harder PAW data than usual. Velocities are for the γ ray of 77.3 keV.", "Spin–orbit coupling is left out, which can move the gradients at and beside Au. In our tests it moved some heavy elements' by next to nothing, and Bi's in Bi₂Se₃ by over half.", "The line was fitted to shifts from −1.47 to +2.45 mm/s, so one outside that range may be further off."], "caution": "Some of these results are doubtful; see the notes after them.", "values": {"sites": {"Au": {"isomer_shift_mm_per_s": null, "quadrupole_splitting_mm_per_s": null}}}, "structure": {"cell": {"a": 4.598, "b": 13.789, "c": 6.443}, "sites": [["Sc", "4k", 0, 0, 0.2432], ["Sc", "8n", 0, 0.3303, 0.248], ["Rh", "2b", 0.5, 0, 0], ["Rh", "4i", 0, 0.1661, 0], ["Rh", "4j", 0, 0.1671, 0.5], ["Au", "2c", 0.5, 0, 0.5]], "relaxed_in": "r²SCAN", "starting_structure": "a calculated one from the Alexandria database"}, "ground_state": {"method": "r²SCAN", "program": "dft", "energy_above_hull_meV_per_atom": 35, "magnetic_order": "none"}, "notes_on_the_results": {"notes": ["At Au the isomer shift comes out as +6.18 mm/s.", "At Au the quadrupole splitting comes out as 0.07 mm/s in size. That isn't given as a value, since a coarser mesh of k-points changes it by 0.17 mm/s.", "The isomer shift is against a source in Pt, from the density at the nucleus by a straight line that is fitted to the measured shifts of 12 sites. It misses those by nearly a fifth of their range, so the shift isn't given as a value."]}, "run_times": {"this_property": ["r²SCAN single point with electric field gradients (12 atoms, 900 k-points, 800 eV cutoff): 48 s on 16 vCPUs (AMD EPYC).", "r²SCAN single point with electric field gradients (12 atoms, 432 k-points, 800 eV cutoff): 87 s on 4 vCPUs (AMD EPYC).", "Together these used 19 vCPU-minutes."]}}